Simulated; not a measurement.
{"formula": "Rb2Li2ZrO4", "space_group": "C2/m", "property": "spin–orbit splittings at the band edges", "method": {"name": "r²SCAN with spin–orbit coupling", "program": "dft", "known_error": "In our tests on 11 semiconductors with no atom heavier than tellurium, r²SCAN's split-off energies were typically 5% under the measured ones (in Carrier and Wei, arXiv:cond-mat/0403409), while its gaps are usually too narrow, and its spin splittings have had only one test against measurement (Sakano et al., arXiv:1205.3005)."}, "notes": ["The bands, and so the gap, were made self-consistent with spin–orbit coupling, with no atom moved.", "The crystal has an inversion, which with time reversal keeps every level twofold, so no band's spins are split.", "Coordinates of k are in the reciprocal axes of the conventional cell.", "The remaining notes are on the crystal's structure and ground state.", "The gap in r²SCAN is typically 20 to 30% too narrow, by our tests."], "values": {"r²SCAN_gap_without_the_coupling_eV": 4.09, "r²SCAN_gap_with_the_coupling_eV": 4.09, "valence_top_at": "zone-boundary point k = (1, 0, −0.5)", "conduction_bottom_at": "zone-boundary point k = (1, 0, 0)", "valence_spin_splitting_meV": 0, "valence_spin_splitting_coefficient_α_eV_Å": 0, "conduction_spin_splitting_meV": 0, "conduction_spin_splitting_coefficient_α_eV_Å": 0}, "structure": {"cell": {"a": 12.209, "b": 3.336, "c": 6.493, "beta": 109.39}, "sites": [["Rb", "4i", 0.1418, 0, 0.5661], ["Li", "4i", 0.3187, 0, 0.0171], ["Zr", "2a", 0, 0, 0], ["O", "4i", 0.1828, 0, 0.1246], ["O", "4i", 0.483, 0, 0.2006]], "relaxed_in": "r²SCAN", "starting_structure": "a calculated one from the Alexandria database"}, "ground_state": {"method": "r²SCAN", "program": "dft", "energy_above_hull_meV_per_atom": 18, "magnetic_order": "none"}, "notes_on_the_results": {"notes": ["Without the coupling, neither edge is a threefold level that lies clear of the other bands, so no split-off energy is given."]}, "run_times": {"this_property": ["r²SCAN+SOC single point with band energies (9 atoms, 80 k-points, with a search for the band edges over many further k-points): 15 s on 16 vCPUs (Intel Xeon)."]}}